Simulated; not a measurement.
{"material": "amorphous SiO₂/largely crystalline HfO₂ with an oxide layer of 50% Be and 50% Ti", "family": "dipole layers between amorphous silica and largely crystalline hafnia", "design": {"dopant": "Ti", "codopant": "Be", "share": 50}, "added_cations_1e14_per_cm2": {"Be": 3.63, "Ti": 3.63}, "method": "Learned potentials made this structure. NEP89 quenched the two films, and PET-MAD relaxed them, and then, with every mass set to 25 u, melted the middle of the stack at 5000 K, held it at 3200 K for 4.5 ps, cooled it to 1400 K in 9 ps and then to 100 K, and relaxed it. r²SCAN at 500 eV (PAW, Γ point, dipole correction) then relaxed it for up to 12 steps, towards 0.12 eV/Å. Atoms tagged 0 stayed where the potentials put them, and those tagged 2 moved as one body. The undoped stacks' and crystalline oxides' values were calculated beforehand in the DFT code, with the same PAW files. A threshold shift is the vacuum step of a blank, which is the same stack with a layer of HfO₂, less this stack's.", "check_against_measurements": "This method missed its check: for six elements, differences between mean shifts were 0.32 V off, where 0.25 was allowed and predicting no change gives 0.44. That supports a large change's direction, and not its size. The other quantities are unchecked. No measured shift was compared for Be. Measured with Ti alone, in other stacks: about +0.25 V for 1 nm of its oxide (Maeng et al., Applied Physics Letters 96, 082905, 2010).", "limits": "There is no silicon channel, gate metal or fixed charge, and the layer was put at the interface by hand. The potentials have no explicit long-range electrostatics. PET-MAD's energies favour large dipoles more than r²SCAN's do, so it probably exaggerates differences between layers. The slab's free faces can set its gap. The melt's height is fixed by an assumed volume for each oxide, which the added thickness mostly repeats.", "note": "This is one small glass. Its step scatters from glass to glass by 0.6 to 1.2 V, depending on the layer, so only the mean of many is a prediction. A state's shares are as the DFT code divides it among the atoms, and another division would give other shares.", "zero_of_the_shifts": "The blank only adds HfO₂ to HfO₂, which should shift nothing, yet its vacuum step lies 0.26 ± 0.05 V from that of the stack with no layer, for an unknown cause. So the zero of these shifts is unsure by about that much, and those from the blank were mostly more negative than the measured ones.", "threshold_shift_of_all_cells_V": {"mean": 0.081, "standard_error": 0.068, "cells": 128, "mean_from_the_stack_with_no_layer": 0.345}, "r2SCAN": {"vacuum_step_hafnia_less_silica_eV": -1.079, "slab_gap_eV": 2.851, "highest_filled_state_shares": {"O": 0.95, "Si": 0.0, "Hf": 0.05, "Ti": 0.01, "Be": 0.0}, "lowest_empty_state_shares": {"O": 0.18, "Si": 0.0, "Hf": 0.02, "Ti": 0.79, "Be": 0.01}, "threshold_shift_V": -0.092, "largest_force_left_eV_per_angstrom": 0.107, "dopants": {"Be": {"effective_coordination_number": 2.88, "oxygen_bond_angstrom": 1.548, "share_of_its_oxygens_on_Si": 0.45, "share_of_its_oxygens_on_Hf": 0.36}, "Ti": {"effective_coordination_number": 4.27, "oxygen_bond_angstrom": 1.866, "share_of_its_oxygens_on_Si": 0.21, "share_of_its_oxygens_on_Hf": 0.57}}, "Si_O_Si_bridges": 42, "oxygens_on_one_Si": 12, "O_O_bonds": 0}, "structure_from_the_learned_potentials": {"cell_angstrom": [10.5, 10.5, 28.0], "elements": "O O O O O Si Si O O O O O O O Si O O Si O O O Si Si Si Si O O Si O O O Si O Si O O O O O O O Si O O O Si O Si O O Si Si O O Si O Si O O Si Si O O O Si O Si O O Si O Si Hf Hf Hf Hf Hf O O O O Hf O O Hf O Hf Hf Hf O O O O Hf O Hf O O O O O O O O O O O O O O O Hf Hf O Hf O Hf O O O Hf O Hf O O O O Hf O Hf O Hf Hf Hf O O O O O O O O O Hf Ti Ti O Be O O O O Be Be O O O O O Ti O Ti Be O", "tags": "11101111001111100001111010001011000001101101100001000001001011000110000121212121212221212211122211122221221121121221221211112211111121221221221111111111111111111111", "positions_angstrom": [[4.855, 7.262, 10.896], [2.572, 8.67, 10.642], [2.221, 4.937, 9.967], [6.349, 4.383, 5.637], [6.886, 9.065, 9.012], [2.672, 5.004, 11.528], [1.005, 7.802, 15.279], [6.804, 5.524, 11.716], [3.03, 7.819, 5.99], [0.044, 4.913, 8.368], [10.324, 0.396, 9.706], [1.686, 4.343, 12.636], [7.782, 0.135, 10.821], [4.15, 4.331, 11.712], [3.552, 7.853, 11.626], [4.617, 9.996, 6.158], [5.6, 1.878, 5.644], [1.66, 4.864, 8.424], [2.139, 3.711, 7.392], [2.374, 1.054, 11.777], [7.31, 8.057, 11.39], [6.754, 1.256, 11.283], [2.509, 9.318, 9.172], [7.954, 4.515, 5.902], [6.392, 6.813, 10.857], [3.749, 8.804, 8.338], [10.024, 2.492, 7.323], [2.183, 3.877, 5.771], [6.24, 2.412, 10.196], [4.959, 3.397, 7.717], [2.503, 8.256, 14.89], [10.24, 1.88, 10.359], [3.728, 3.622, 5.341], [8.817, 10.15, 6.038], [9.662, 0.844, 5.306], [1.021, 2.878, 5.176], [1.15, 9.013, 8.336], [3.638, 5.071, 14.698], [6.635, 6.494, 9.281], [2.187, 6.271, 7.829], [1.171, 2.837, 18.869], [2.5, 1.588, 10.294], [5.723, 0.973, 8.116], [9.337, 8.6, 9.834], [2.593, 0.396, 9.217], [6.803, 7.678, 8.188], [1.872, 5.429, 5.362], [10.202, 9.527, 8.82], [5.679, 7.827, 7.019], [0.747, 0.651, 14.153], [5.149, 3.364, 6.089], [10.038, 2.383, 5.695], [9.385, 9.998, 7.539], [8.171, 4.303, 7.517], [5.798, 0.552, 6.534], [3.821, 2.396, 9.797], [9.48, 3.697, 8.265], [8.848, 3.365, 5.155], [1.2, 2.517, 9.993], [4.233, 8.568, 6.824], [7.868, 9.107, 10.303], [9.176, 2.94, 9.662], [7.244, 10.468, 6.154], [8.555, 5.945, 5.385], [9.135, 7.288, 6.104], [7.463, 4.113, 16.423], [5.145, 2.289, 8.902], [8.223, 7.359, 7.463], [0.26, 7.228, 6.282], [1.817, 6.752, 6.317], [8.934, 8.699, 5.303], [4.686, 10.371, 13.205], [0.944, 1.351, 22.408], [4.536, 4.886, 18.665], [3.539, 3.101, 21.324], [9.791, 8.306, 18.489], [8.787, 6.601, 21.3], [3.797, 2.983, 19.259], [2.422, 4.849, 21.028], [6.307, 3.416, 18.812], [7.667, 4.852, 21.016], [2.707, 2.728, 17.389], [4.91, 3.105, 22.797], [7.352, 10.095, 22.834], [6.204, 1.349, 22.42], [5.884, 8.923, 16.69], [3.54, 6.602, 21.321], [5.401, 1.621, 18.743], [8.785, 10.1, 21.299], [2.096, 3.098, 22.845], [10.403, 8.566, 14.426], [0.911, 6.922, 19.104], [4.124, 8.858, 12.784], [6.204, 4.85, 22.417], [10.154, 3.1, 22.775], [0.948, 4.848, 22.41], [5.536, 6.84, 14.916], [8.34, 9.181, 17.161], [2.487, 4.819, 17.963], [4.949, 1.357, 20.838], [4.949, 8.351, 20.837], [7.353, 6.601, 22.831], [2.094, 6.601, 22.837], [0.819, 9.82, 18.803], [7.668, 8.35, 21.013], [10.196, 1.354, 20.819], [4.081, 1.301, 17.372], [6.308, 10.222, 18.888], [10.197, 8.355, 20.82], [9.786, 4.942, 17.57], [4.463, 3.875, 16.857], [6.206, 8.348, 22.415], [5.956, 3.889, 12.241], [7.352, 3.102, 22.833], [0.948, 8.352, 22.408], [3.822, 6.795, 19.257], [3.537, 10.104, 21.32], [4.908, 10.104, 22.792], [8.951, 3.063, 19.223], [2.093, 10.101, 22.841], [7.937, 4.737, 18.377], [8.62, 6.683, 19.148], [5.157, 8.469, 18.568], [3.674, 9.701, 19.184], [10.155, 6.602, 22.775], [4.908, 6.602, 22.797], [8.592, 10.458, 14.655], [4.446, 8.372, 15.288], [1.622, 3.252, 15.498], [2.201, 8.359, 18.528], [3.657, 8.087, 17.167], [0.694, 4.901, 18.86], [8.785, 3.102, 21.3], [10.389, 1.328, 18.654], [2.421, 1.353, 21.025], [10.196, 4.849, 20.822], [1.23, 1.212, 16.937], [2.423, 8.354, 21.027], [4.947, 4.855, 20.838], [8.932, 10.221, 19.216], [10.152, 10.106, 22.774], [7.668, 1.35, 21.022], [6.867, 1.167, 16.444], [5.53, 5.003, 15.62], [0.378, 1.888, 15.452], [8.014, 2.51, 15.799], [5.744, 9.872, 14.361], [10.052, 9.99, 14.284], [3.508, 0.616, 13.965], [2.735, 6.555, 12.103], [9.229, 2.658, 14.396], [7.402, 2.276, 12.368], [2.146, 0.787, 13.252], [8.933, 2.249, 12.908], [9.401, 1.911, 16.829], [5.419, 0.619, 11.955], [0.936, 6.182, 15.018], [6.069, 5.916, 17.798], [6.16, 3.817, 14.153], [1.958, 4.824, 14.417], [0.714, 8.107, 16.904], [7.226, 10.001, 15.73], [7.709, 10.005, 18.347], [9.928, 1.837, 11.909]]}, "structure_after_r2SCAN": {"cell_angstrom": [10.5, 10.5, 28.0], "elements": "O O O O O Si Si O O O O O O O Si O O Si O O O Si Si Si Si O O Si O O O Si O Si O O O O O O O Si O O O Si O Si O O Si Si O O Si O Si O O Si Si O O O Si O Si O O Si O Si Hf Hf Hf Hf Hf O O O O Hf O O Hf O Hf Hf Hf O O O O Hf O Hf O O O O O O O O O O O O O O O Hf Hf O Hf O Hf O O O Hf O Hf O O O O Hf O Hf O Hf Hf Hf O O O O O O O O O Hf Ti Ti O Be O O O O Be Be O O O O O Ti O Ti Be O", "tags": "11101111001111100001111010001011000001101101100001000001001011000110000121212121212221212211122211122221221121121221221211112211111121221221221111111111111111111111", "positions_angstrom": [[4.804, 7.158, 10.835], [2.496, 8.519, 10.6], [2.229, 4.91, 9.948], [6.349, 4.383, 5.637], [6.879, 9.064, 9.008], [2.607, 4.944, 11.528], [0.804, 7.95, 15.176], [6.737, 5.472, 11.694], [3.03, 7.819, 5.99], [0.044, 4.913, 8.368], [10.316, 0.4, 9.695], [1.518, 4.341, 12.56], [7.735, 0.117, 10.843], [4.056, 4.225, 11.742], [3.516, 7.759, 11.579], [4.617, 9.996, 6.158], [5.6, 1.878, 5.644], [1.66, 4.864, 8.424], [2.139, 3.711, 7.392], [2.486, 1.097, 11.917], [7.256, 8.026, 11.367], [6.712, 1.271, 11.226], [2.499, 9.272, 9.189], [7.954, 4.515, 5.902], [6.359, 6.768, 10.832], [3.749, 8.804, 8.338], [10.024, 2.492, 7.323], [2.183, 3.877, 5.771], [6.264, 2.44, 10.139], [4.959, 3.397, 7.717], [2.309, 8.365, 14.771], [10.229, 1.864, 10.385], [3.728, 3.622, 5.341], [8.817, 10.15, 6.038], [9.662, 0.844, 5.306], [1.021, 2.878, 5.176], [1.15, 9.013, 8.336], [3.483, 5.113, 14.514], [6.637, 6.478, 9.258], [2.187, 6.271, 7.829], [0.864, 3.224, 18.784], [2.532, 1.566, 10.4], [5.723, 0.973, 8.116], [9.325, 8.609, 9.839], [2.596, 0.334, 9.373], [6.803, 7.678, 8.188], [1.872, 5.429, 5.362], [10.202, 9.527, 8.82], [5.679, 7.827, 7.019], [0.746, 0.777, 14.183], [5.149, 3.364, 6.089], [10.038, 2.383, 5.695], [9.385, 9.998, 7.539], [8.171, 4.303, 7.517], [5.798, 0.552, 6.534], [3.818, 2.363, 9.789], [9.48, 3.697, 8.265], [8.848, 3.365, 5.155], [1.218, 2.473, 10.107], [4.233, 8.568, 6.824], [7.85, 9.092, 10.312], [9.201, 2.945, 9.668], [7.244, 10.468, 6.154], [8.555, 5.945, 5.385], [9.135, 7.288, 6.104], [7.245, 4.441, 16.365], [5.138, 2.288, 8.893], [8.223, 7.359, 7.463], [0.26, 7.228, 6.282], [1.817, 6.752, 6.317], [8.934, 8.699, 5.303], [4.698, 10.329, 13.031], [0.63, 1.754, 22.318], [4.244, 5.296, 18.572], [3.224, 3.504, 21.233], [9.511, 8.659, 18.4], [8.473, 7.004, 21.21], [3.497, 3.392, 19.18], [2.108, 5.252, 20.938], [6.016, 3.804, 18.745], [7.353, 5.255, 20.925], [2.422, 3.098, 17.333], [4.595, 3.508, 22.706], [7.037, 10.498, 22.743], [5.889, 1.752, 22.329], [5.651, 9.345, 16.574], [3.225, 7.006, 21.23], [5.105, 2.038, 18.707], [8.471, 10.504, 21.209], [1.782, 3.501, 22.754], [10.258, 8.699, 14.231], [0.619, 7.312, 19.04], [4.11, 8.841, 12.638], [5.89, 5.254, 22.326], [9.839, 3.503, 22.685], [0.634, 5.251, 22.32], [5.181, 7.099, 14.923], [8.1, 9.521, 17.069], [2.197, 5.21, 17.868], [4.634, 1.76, 20.748], [4.635, 8.754, 20.746], [7.038, 7.004, 22.741], [1.78, 7.004, 22.747], [0.505, 10.158, 18.688], [7.354, 8.753, 20.922], [9.882, 1.757, 20.728], [3.827, 1.708, 17.297], [6.044, 10.659, 18.756], [9.882, 8.758, 20.73], [9.518, 5.364, 17.5], [4.178, 4.253, 16.798], [5.891, 8.751, 22.325], [5.875, 3.868, 12.275], [7.038, 3.505, 22.743], [0.634, 8.755, 22.318], [3.53, 7.216, 19.148], [3.223, 10.507, 21.229], [4.594, 10.507, 22.701], [8.654, 3.454, 19.128], [1.779, 10.504, 22.75], [7.662, 5.12, 18.286], [8.306, 7.083, 19.07], [4.868, 8.939, 18.461], [3.371, 10.123, 19.104], [9.84, 7.005, 22.684], [4.594, 7.005, 22.706], [8.612, 10.695, 14.596], [4.199, 8.738, 15.214], [1.393, 3.463, 15.414], [1.917, 8.736, 18.425], [3.394, 8.577, 17.076], [0.418, 5.289, 18.79], [8.471, 3.504, 21.21], [10.085, 1.708, 18.562], [2.106, 1.756, 20.935], [9.882, 5.252, 20.732], [0.977, 1.519, 16.928], [2.109, 8.757, 20.937], [4.632, 5.258, 20.747], [8.629, 10.616, 19.116], [9.838, 10.51, 22.683], [7.353, 1.753, 20.932], [6.68, 1.476, 16.072], [5.32, 5.259, 15.557], [0.164, 2.08, 15.386], [7.784, 2.879, 15.619], [5.879, 9.9, 14.07], [10.022, 10.157, 14.204], [3.55, 0.351, 14.046], [2.706, 6.486, 12.123], [9.107, 2.898, 14.278], [7.296, 2.253, 12.383], [2.165, 0.748, 13.374], [8.835, 2.261, 12.885], [9.15, 2.251, 16.724], [5.302, 0.67, 11.785], [0.745, 6.326, 14.95], [5.799, 6.239, 17.674], [6.09, 3.931, 14.18], [1.779, 4.983, 14.297], [0.483, 8.378, 16.775], [7.119, 10.262, 15.535], [7.438, 10.389, 18.211], [9.83, 1.769, 11.912]]}, "run_times": ["melt and quench of 2 cells with the learned potential PET-MAD, 64 runs (164 atoms): 2,217 to 6,527 s each on 4 vCPUs (AMD EPYC, Intel Xeon).", "r²SCAN relaxation, 128 runs (164 atoms): 104 to 839 s each on 16 vCPUs (AMD EPYC, Intel Xeon).", "HSE06 single point, 4 runs (164 atoms): 380 to 562 s each on 16 vCPUs (AMD EPYC)."]}